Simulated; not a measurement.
{"formula": "Ni14RhCu", "space_group": "Amm2", "property": "band gap", "method": {"name": "HSE06, without phonons or spin–orbit coupling", "program": "dft", "known_error": "In our tests HSE06 closed several narrow gaps, of up to 0.3 eV, and an optical one of 0.75 eV. A zero can also be false where the real crystal has a lower symmetry."}, "notes": ["The remaining notes are on the crystal's structure and ground state.", "r²SCAN can give a metal moments that are too large, or that the real one lacks, and can choose the wrong order."], "values": {"band_gap_eV": 0.0}, "structure": {"cell": {"a": 8.123, "b": 4.965, "c": 8.616}, "sites": [["Ni", "2a", 0, 0, 0], ["Ni", "2a", 0, 0, 0.5005], ["Ni", "4c", 0.2472, 0, 0.1651], ["Ni", "4c", 0.2484, 0, 0.666], ["Ni", "4d", 0, 0.2505, 0.7492], ["Ni", "4e", 0.5, 0.2483, 0.082], ["Ni", "8f", 0.2454, 0.2485, 0.9172], ["Rh", "2b", 0.5, 0, 0.3323], ["Cu", "2b", 0.5, 0, 0.8325]], "relaxed_in": "r²SCAN", "starting_structure": "a calculated one from the Alexandria database"}, "ground_state": {"method": "r²SCAN", "program": "dft", "energy_above_hull_meV_per_atom": 35, "band_gap_eV": 0.0, "magnetic_order": "ferromagnetic"}, "notes_on_the_results": {"notes": ["Neither spin has a gap at the Fermi level in HSE06."]}, "run_times": {"this_property": ["HSE06 single point with band energies (16 atoms, 108 k-points, bands at 10 k-points, spin-polarised): 11 min on 16 vCPUs (Intel Xeon).", "HSE06 single point (16 atoms, 108 k-points, spin-polarised): 5.8 min on 16 vCPUs (Intel Xeon).", "Together these used 4.4 vCPU-hours."]}}